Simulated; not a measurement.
{"formula": "GdRh3B2", "space_group": "P6/mmm", "property": "phonon-limited electrical resistivity", "method": {"name": "Harmonic phonons and their coupling to each spin's electrons by linear response in PBEsol, without spin–orbit coupling, and then the Boltzmann equation with the spins held in the ground state's order, whose result our own script scales to the converged plasma energies", "program": "dft", "known_error": "It leaves out magnons and disorder of the spins, and in our tests it gave 0.24 to 0.79 times the measured resistivities of seven magnets that are ordered at 300 K, and Fe's current a polarisation of 21%, against 77% measured in a film (arXiv:2412.20531), but no crystal in those tests has f electrons among its bands."}, "notes": ["The mesh of phonons stands for a supercell 12 Å wide.", "The resistivity that is given without an axis is the inverse of the conductivity's mean over directions, any mean free path is a mean too, and each plasma energy a root mean square.", "The current is shared between the spins by Ziman's formula, as if only phonons scattered, and no collision flipped a spin.", "Magnons and disorder of the spins are left out. They add to the resistivity and mix the two spins' currents, the more so the nearer the ordering temperature is, which isn't calculated here. PBEsol treats the f electrons of Gd as ordinary band electrons, which is wrong where they are nearly localised.", "A magnet's phonons are interpolated plainly, with no correction from the mesh for the Fermi surface, which can put λ a fifth or more off.", "These numbers are for spins that are held in order, which can itself make directions differ. If the real crystal orders only below 300 K, or not at all, then at 300 K its current isn't polarised, and any disordered moments may scatter more than the phonons do.", "It's in PBEsol since we don't run r²SCAN's linear response on magnets.", "The remaining notes are on the crystal's structure and ground state.", "r²SCAN can choose the wrong magnetic order in a metal."], "caution": "Some of these results are doubtful; see the notes after them.", "structure": {"cell": {"a": 5.461, "c": 3.055}, "sites": [["Gd", "1a", 0, 0, 0], ["Rh", "3g", 0.5, 0, 0.5], ["B", "2c", "1/3", "2/3", 0]], "relaxed_in": "r²SCAN", "starting_structure": "a measured one from the Crystallography Open Database"}, "values": {"resistivity_300K_microohm_cm": 33, "resistivity_by_axis_300K_microohm_cm": {"a": 83, "c": 15}, "current_weighted_mean_free_path_300K_nm": 4.4, "currents_spin_polarisation_towards_the_majority_percent": -6, "carriers_by_spin": {"majority": {"plasma_energy_eV": 3.4, "states_at_fermi_level_per_eV_per_atom": 0.27, "electron_phonon_coupling_lambda": 0.75, "transport_electron_phonon_coupling": 0.85}, "minority": {"plasma_energy_eV": 3.5, "states_at_fermi_level_per_eV_per_atom": 0.25, "electron_phonon_coupling_lambda": 0.76, "transport_electron_phonon_coupling": 0.8}}}, "measured": ["The measured Curie temperature is 91 K, by low-field ac susceptibility (Malik et al., Journal of Magnetism and Magnetic Materials, 1983)."], "ground_state": {"method": "r²SCAN", "program": "dft", "energy_above_hull_meV_per_atom": 2, "magnetic_order": "ferromagnetic"}, "notes_on_the_results": {"notes": ["The values aren't for the structure given, but for the one to which it relaxes again in PBEsol, where its volume is 1.7% smaller and its cell's proportions change by 3%. The moments within its atoms' spheres are 4% below the ground state's, and its net moment is 7.04 μB per formula unit, against the ground state's 7.28.", "Any mean free path isn't scaled to the converged plasma energies, and its convergence wasn't checked. With an eighth of the points on the mesh for the Fermi surface, the resistivity differs by up to 5%. For any spin that carries much of the current, the full mesh's density of states is within 3% of the converged one. The phonons' own mesh wasn't refined. At q = (0.5, 0, 0) and q = (0.5, 0, 0.5) in the reciprocal axes of the cell that is given, where a distortion would double the primitive cell, the phonons are merely interpolated, so an instability there could be missed."]}, "run_times": {"this_property": ["PBEsol single point, 2 runs (6 atoms, spin-polarised): 6 s (200 k-points) and 15 s (1,296 k-points) on 4 vCPUs (AMD EPYC).", "PBEsol relaxation (6 atoms, 588 k-points, spin-polarised, 6 steps): 15 s on 4 vCPUs (AMD EPYC).", "PBEsol DFPT electron–phonon coupling with its ground state and Boltzmann resistivity (6 atoms, 972 k-points, 36-point q-mesh, 18,432-point fine k- and q-mesh, spin-polarised): 30 min on 60 vCPUs (Intel Xeon).", "Together these used 30 vCPU-hours."]}}